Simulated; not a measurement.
{"formula": "C14H15N5O6", "space_group": "Pc", "property": "refractive index and optical absorption", "method": {"name": "r²SCAN+rVV10 by independent particles, moved to HSE06's gap, without excitons, local fields, phonons or spin–orbit coupling", "program": "dft", "known_error": "In our tests on three crystals of molecules or rare-gas atoms the refractive index was 6 to 9% too high, partly because their relaxed cells are denser than the measured ones."}, "notes": ["Local fields, which are strong in a molecule or a molecular ion, would lower the index most along its bonds, and can halve the birefringence, though they hardly changed a carbonate's.", "The onsets rest on HSE06's gap, which is too narrow in such crystals, and leave out excitons, which lower a real edge and so take back much of that error, or reverse it. In our two tests, that gap lay 0.3 and 0.4 eV above the measured edge of absorption.", "Coordinates of k are in the reciprocal axes of the conventional cell."], "caution": "The crystal's structure or ground state is in some doubt; see the notes after the results.", "structure": {"cell": {"a": 15.222, "b": 6.347, "c": 8.165, "beta": 106.33}, "sites": [["C", "2a", 0, 0.0217, 0], ["C", "2a", 0.0244, 0.3609, 0.8891], ["C", "2a", 0.0521, 0.153, 0.9287], ["C", "2a", 0.0823, 0.5133, 0.8256], ["C", "2a", 0.3055, 0.399, 0.1358], ["C", "2a", 0.3079, 0.1832, 0.1387], ["C", "2a", 0.3693, 0.4596, 0.0496], ["C", "2a", 0.4063, 0.2757, 0.0069], ["C", "2a", 0.476, 0.2438, 0.9238], ["C", "2a", 0.6006, 0.1714, 0.3107], ["C", "2a", 0.6195, 0.1917, 0.7685], ["C", "2a", 0.6872, 0.0599, 0.7087], ["C", "2a", 0.9207, 0.1004, 0.0296], ["C", "2a", 0.9425, 0.4229, 0.9191], ["H", "2a", 0.0211, 0.1392, 0.5345], ["H", "2a", 0.043, 0.3525, 0.2606], ["H", "2a", 0.114, 0.0949, 0.9029], ["H", "2a", 0.1156, 0.437, 0.739], ["H", "2a", 0.1371, 0.4237, 0.4314], ["H", "2a", 0.2636, 0.4977, 0.1901], ["H", "2a", 0.3866, 0.3819, 0.5219], ["H", "2a", 0.5051, 0.3848, 0.8837], ["H", "2a", 0.5755, 0.2795, 0.6609], ["H", "2a", 0.6542, 0.3028, 0.8689], ["H", "2a", 0.7059, 0.2721, 0.1987], ["H", "2a", 0.7534, 0.4071, 0.6151], ["H", "2a", 0.8041, 0.3968, 0.0567], ["H", "2a", 0.8783, 0.0047, 0.0874], ["H", "2a", 0.9161, 0.4188, 0.3862], ["O", "2a", 0.2079, 0.116, 0.2883], ["O", "2a", 0.2668, 0.1502, 0.6856], ["O", "2a", 0.3682, 0.105, 0.0609], ["O", "2a", 0.571, 0.3355, 0.349], ["O", "2a", 0.7444, 0.1246, 0.6419], ["O", "2a", 0.7509, 0.4408, 0.0981], ["N", "2a", 0.2582, 0.0404, 0.208], ["N", "2a", 0.502, 0.0538, 0.9044], ["N", "2a", 0.5691, 0.9702, 0.3306], ["N", "2a", 0.672, 0.1458, 0.2387], ["N", "2a", 0.8922, 0.2977, 0.9885]], "relaxed_in": "r²SCAN+rVV10", "starting_structure": "a measured one from the Crystallography Open Database"}, "values": {"refractive_index_at_long_wavelengths": 1.86, "electronic_permittivity": 3.45, "refractive_index_at_589_nm": 2.06, "refractive_index_at_589_nm_by_polarisation": {"at 44° from c": 1.5, "along b": 1.96, "at 27° from a": 2.58}, "birefringence_at_long_wavelengths": 0.663, "birefringence_at_589_nm": 1.084, "abbe_number": null, "onset_of_direct_absorption_at_1_per_μm_eV": 2.61, "onset_above_band_gap_eV": 0.09, "onset_of_direct_absorption_at_10_per_μm_eV": 2.7, "direct_absorption_at_589_nm_per_μm": 0, "efficiency_of_an_ideal_solar_cell_0.5_μm_thick_by_direct_absorption_percent": 7.8}, "ground_state": {"method": "r²SCAN+rVV10", "program": "dft", "energy_above_hull_meV_per_atom": 324, "magnetic_order": "none"}, "notes_on_the_results": {"notes": ["Every transition is moved up by 0.66 eV, which makes the least direct gap 2.56 eV, as in HSE06. The band gap in HSE06 is 2.52 eV, and without phonons nothing is absorbed between the two.", "The transition across r²SCAN+rVV10's least direct gap, at the zone-boundary point k = (0.5, 0, 0), is forbidden or nearly so: its Kane energy 2|p|²/m is under 0.01 eV. The first transition at that point whose mean Kane energy is 1 eV or more lies 2.24 eV higher.", "Some polarisation reaches 1 per μm at 2.59 eV, and at 2.77 eV all of them do, a spread of 0.19 eV. The first polarisation lies at 29° from a and the last along b, 90° apart.", "Up to 10 eV, the mean ε₂, smoothed by 0.1 eV, has 6 peaks, of which the lowest in energy and the most prominent are 7.4 at 2.8 eV, 2.1 at 4.4 eV, 2.2 at 5.3 eV and 2.8 at 6.0 eV.", "The mean index rises by 0.4985 from 656 to 486 nm, for an Abbe number of 2.1, which doesn't count, since the crystal absorbs at or near those wavelengths.", "Sunlight (AM1.5G) offers 6.0 mA/cm² above the band gap of 2.52 eV, of which a film 500 nm thick on a mirror, with no reflection at its front, absorbs 3.8. With only the radiative loss of a perfect absorber with that gap, a film's efficiency would be 7.8%.", "The remaining notes are on the crystal's structure and ground state.", "Its volume ends 5% smaller than in the measured structure from which it began. The calculation leaves out thermal and zero-point expansion.", "In our tests on crystals of molecules, so narrow a gap in r²SCAN+rVV10 was typically 25 to 40% narrower than HSE06's, which may itself be too narrow."]}, "run_times": {"this_property": ["HSE06 single point with band energies (80 atoms, 12 k-points, bands at 6 k-points): 54 s on 32 vCPUs (Intel Xeon).", "r²SCAN+rVV10 single point with independent-particle optics (80 atoms, 24 k-points, 319 bands, k·p interpolation between the k-points): 2.3 min on 16 vCPUs (Intel Xeon).", "r²SCAN+rVV10 single point with independent-particle optics (80 atoms, 24 k-points, 1 k-point for the optics, 102 empty bands): 75 s on 16 vCPUs (Intel Xeon).", "Together these used 86 vCPU-minutes."]}}